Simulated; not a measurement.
{"formula": "AgCrZrSe4", "space_group": "Imma", "property": "effective masses", "method": {"name": "r²SCAN without spin–orbit coupling or phonons, as the bare bands' conductivity masses, averaged over each edge's carriers at 300 K", "program": "The DFT code and BoltzTraP2 26.3.1", "known_error": "We have no test on magnets, whose masses depend strongly on the functional."}, "notes": ["A carrier's mass is the harmonic mean over directions.", "The distance to the next band is the least at one k-point, among the states within 0.1 eV of the edge.", "The moments are held in their order, which a real crystal may have lost at 300 K. Another order, even of nearly the same energy, can halve or double a heavy mass.", "The remaining notes are on the crystal's structure and ground state.", "r²SCAN can choose the wrong magnetic order, or give one to a crystal that really has none."], "caution": "Some of these results are doubtful; see the notes after them.", "values": {"electron_mass_mₑ": 0.44, "electron_masses_by_direction_mₑ": {"along b": 0.34, "along a": 0.38, "along c": 0.86}, "electron_density_of_states_mass_mₑ": 0.41, "effective_density_of_conduction_states_at_300_K_per_cm3": 6.6e+18, "distance_to_the_next_conduction_band_of_its_spin_eV": 0.05, "hole_mass_mₑ": 0.62, "hole_masses_by_direction_mₑ": {"along b": 0.45, "along c": 0.67, "along a": 0.88}, "hole_density_of_states_mass_mₑ": 1.1, "effective_density_of_valence_states_at_300_K_per_cm3": 2.7e+19, "distance_to_the_next_valence_band_of_its_spin_eV": 0.0}, "structure": {"cell": {"a": 7.77, "b": 7.834, "c": 10.932}, "sites": [["Ag", "4e", 0, 0.25, 0.6361], ["Cr", "4c", 0.25, 0.25, 0.25], ["Zr", "4a", 0, 0, 0], ["Se", "8h", 0, 0.0338, 0.2453], ["Se", "8i", 0.2383, 0.25, 0.0132]], "relaxed_in": "r²SCAN", "starting_structure": "a calculated one, made by putting other elements into a structure from the Materials Project or the Crystallography Open Database and relaxing it with the learned potential PET-OMat"}, "ground_state": {"method": "r²SCAN", "program": "dft", "energy_above_hull_meV_per_atom": 14, "magnetic_order": "antiferromagnetic"}, "notes_on_the_results": {"notes": ["The gap of these bands, 0.58 eV, is well under HSE06's, 0.97, but HSE06 can overstate the gaps of such compounds, so either may be the nearer.", "The real crystal may be a metal, without these band edges.", "The magnetic cell is twice as large as the crystal's primitive cell. That folds the bands, so the next band can be the same one, brought from another wavevector.", "The remaining notes are on the crystal's structure and ground state.", "The crystal's relaxation began in space group Ima2 with 14 atoms in the primitive cell, and ended within 0.03 Å of the higher symmetry of space group Imma.", "Without a U, the gap in r²SCAN of a compound with moments on an open d shell can be several times too narrow."]}, "run_times": {"this_property": ["r²SCAN single point with band energies, 8 runs (28 atoms, 64 k-points, spin-polarised): from 87 s (bands at 24 k-points) to 6.3 min (bands at 248 k-points) on 16 vCPUs (AMD EPYC), summing to 33 min.", "BoltzTraP2, band interpolation and Boltzmann transport (28 atoms, 18 bands, 559 irreducible k-points): 15 s on 4 vCPUs (AMD EPYC).", "Together these used 8.9 vCPU-hours."]}}